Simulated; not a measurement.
{"formula": "ZrSe2", "space_group": "P-3m1", "property": "infrared spectrum", "method": {"name": "r²SCAN+rVV10, from the harmonic vibrations at Γ and the Born charges, with the response to a field in r²SCAN", "program": "dft", "known_error": "In our tests of r²SCAN on 200 measured infrared and Raman lines of 41 crystals, half of the frequencies were within 1.6% and nine in ten within 7%, soft ones worst, but no intensity was compared with a measurement."}, "notes": ["By symmetry, the optical modes are A1g + Eg, seen in Raman spectra alone; and A2u + Eu, seen in infrared spectra alone.", "The lines are at their harmonic, transverse frequencies. Stability away from Γ wasn't calculated. Intensities are areas, averaged over directions and for a mole of the formula as it's written. A relative one has the largest as 100, and is null where symmetry forbids the line. Brackets give the direction of the field that is absorbed. Only the main shares of the kinetic energy are given. A line with no motion named may still stretch bonds."], "caution": "The crystal's structure or ground state is in some doubt; see the notes after the results.", "values": {"infrared_active_lines": 2, "strongest_line_cm-1": 113, "its_intensity_km_per_mol": 1711, "total_intensity_km_per_mol": 1774, "highest_polar_longitudinal_frequency_cm-1": 264, "lines": [{"frequency_cm-1": 113, "symmetry": "Eu (⊥ c)", "relative_intensity": 100, "raman_active": false, "kinetic_energy": "Zr 63%, Se 37%", "motion": "stretches Zr–Se"}, {"frequency_cm-1": 149, "symmetry": "Eg", "relative_intensity": null, "raman_active": true, "kinetic_energy": "Se 100%"}, {"frequency_cm-1": 195, "symmetry": "A1g", "relative_intensity": null, "raman_active": true, "kinetic_energy": "Se 100%"}, {"frequency_cm-1": 251, "symmetry": "A2u (∥ c)", "relative_intensity": 4, "raman_active": false, "kinetic_energy": "Zr 63%, Se 37%", "motion": "stretches Zr–Se"}]}, "structure": {"cell": {"a": 3.788, "c": 6.183}, "sites": [["Zr", "1a", 0, 0, 0], ["Se", "2d", "1/3", "2/3", 0.2537]], "relaxed_in": "r²SCAN+rVV10", "starting_structure": "a calculated one from the Materials Project"}, "ground_state": {"method": "r²SCAN+rVV10", "program": "dft", "energy_above_hull_meV_per_atom": 0, "magnetic_order": "none"}, "notes_on_the_results": {"notes": ["The Born charges, as means over directions and each element's atoms, are 5.39 for Zr and −2.70 for Se.", "The remaining notes are on the crystal's structure and ground state.", "At its size, the gap in r²SCAN+rVV10 is typically 20 to 40% too narrow, by our tests, and can be under half the real one."]}, "run_times": {"this_property": ["r²SCAN+rVV10 finite-difference Γ-point phonons with their ground state (3 atoms, 320 k-points): 16 s on 16 vCPUs (AMD EPYC).", "r²SCAN DFPT permittivity and Born charges with their ground state (3 atoms, 320 k-points, 1,568-point k-mesh for the field's response in a reduced basis): 4.8 min on 4 vCPUs (Intel Xeon).", "Together these used 23 vCPU-minutes."]}}